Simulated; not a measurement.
{"formula": "LaYGeSe", "space_group": "R3m", "property": "relaxed structure and formation energy", "method": {"name": "r²SCAN+rVV10", "program": "dft"}, "notes": ["A learned potential took the relaxation's first steps, and DFT finished it. No distortion of lower symmetry was looked for, except any that an order of spins or orbitals brings, so the crystal may be unstable against one.", "The hull is built from a list of measured and predicted phases of these elements, in the same method. Most of those were relaxed by a learned potential and then loosely by DFT, which in a few left the potential's cell as it was.", "In our tests the cohesive energies of 22 transition metals missed by 0.4 eV per atom on average, and a compound carries its elements' errors in proportion.", "The states at the Fermi level are averaged over about 0.1 eV.", "Our list of phases has no other structure of this formula, so none was compared."], "structure": {"cell": {"a": 4.247, "c": 20.916}, "sites": [["La", "3a", 0, 0, 0], ["Y", "3a", 0, 0, 0.4917], ["Ge", "3a", 0, 0, 0.7496], ["Se", "3a", 0, 0, 0.2404]], "relaxed_in": "r²SCAN+rVV10", "before_relaxation": {"source": "a calculated one from the Alexandria database", "space_group": "R3m", "cell": {"a": 4.264, "c": 20.973}, "sites": [["La", "3a", 0, 0, 0], ["Y", "3a", 0, 0, 0.4926], ["Ge", "3a", 0, 0, 0.75], ["Se", "3a", 0, 0, 0.2414]]}}, "values": {"formation_energy_eV_per_atom": -1.647, "energy_above_hull_meV_per_atom": 39, "cohesive_energy_eV_per_atom": 5.48, "band_gap_eV": 0.0, "states_at_fermi_level_per_eV_per_atom": 0.14, "unenhanced_sommerfeld_coefficient_mJ_per_K2_per_mol_of_atoms": 0.34, "density_g_per_cm3": 5.78, "volume_Å3_per_atom": 27.23, "magnetic_order": "none", "dimensions_of_bonding": 3, "is_polar": true, "nearest_neighbours_Å": {"Y–Ge": 2.92, "Y–Se": 2.99, "La–Ge": 3.0}, "neighbours": {"La": "3 Ge at 3.00 Å and 3 Se at 3.13 Å", "Y": "3 Ge at 2.92 Å and 3 Se at 2.99 Å", "Ge": "3 Y at 2.92 Å and 3 La at 3.00 Å", "Se": "3 Y at 2.99 Å and 3 La at 3.13 Å [SeY₃La₃ octahedron, angles 85 to 92°]"}, "lowest_mixture_of_other_formulas": [{"formula": "La3GeSe2", "space_group": "Immm", "share_of_atoms": 0.5, "formation_energy_eV_per_atom": -1.928, "structure_is_from": "OQMD"}, {"formula": "Y2GeSe", "space_group": "I4_1/amd", "share_of_atoms": 0.333, "formation_energy_eV_per_atom": -1.663, "structure_is_by_analogy": true}, {"formula": "YGe", "space_group": "Cmcm", "share_of_atoms": 0.167, "formation_energy_eV_per_atom": -1.006, "structure_is_from": "the Materials Project"}], "energy_above_that_mixture_meV_per_atom": 39}, "notes_on_the_results": {"notes": ["Through its 3 Se, La shares edges with 3 Y, and corners with 6 La (La–Se–La 85°) and 3 Y. Through its 3 Se, Y shares edges with 3 La, and corners with 3 La and 6 Y (Y–Se–Y 90°). That count leaves out Ge.", "The formation energy is relative to double hcp La, hcp Y (ferromagnetic in r²SCAN+rVV10, unlike the real metal; the moments lower that metal by about 40 meV per Y atom), diamond Ge and trigonal Se.", "No lower state came from starting with parallel spins.", "It has no gap, as the valence and conduction bands overlap, by at least 0.43 eV."], "on_the_method": {"known_error": "On compounds with a large volume per atom in our tests, it missed measured formation enthalpies by 0.06 eV per atom and volumes by 1.7% on average. Its competing phases and elements may have used any of our builds. Put on one zero, their energies agreed within 0.13 meV per atom in nine of ten, but about one magnetic run in fifty ended in another state."}}, "run_times": {"relaxation_and_ground_state": ["The learned potential PET-MAD, first guess at the structure, which DFT may not use (4 atoms): 12 s on 4 vCPUs (Intel Xeon).", "r²SCAN+rVV10 single point, 4 runs (4 atoms): from 5 s (338 k-points, light settings) to 11 s (108 k-points, spin-polarised) on 4 vCPUs (AMD EPYC), summing to 31 s.", "r²SCAN+rVV10 relaxation (4 atoms, 392 k-points, 6 steps): 20 s on 4 vCPUs (AMD EPYC).", "r²SCAN+rVV10 relaxation (4 atoms, 2,048 k-points, 4 steps): 17 s on 16 vCPUs (AMD EPYC).", "r²SCAN+rVV10 single point with band energies, 3 runs (4 atoms, 500 k-points): from 6 s (bands at 14 k-points) to 11 s (bands at 213 k-points) on 4 vCPUs (AMD EPYC), summing to 24 s.", "r²SCAN+rVV10 single point with band energies (4 atoms, 500 k-points, bands at 663 k-points): 12 s on 16 vCPUs (AMD EPYC).", "Together these used 14 vCPU-minutes."]}}